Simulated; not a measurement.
{"step": "Al(CH3CH(CH2)CH3)3* → Al(CH3CH(CH2)CH3)2* + CH3CH(CH2)CH3*", "covered_by": "CO*, 10 in the cell, or 6.2 a nm²", "abbreviations": {"CH3CH(CH2)CH3": "isobutyl, C4H9"}, "face": "RuAl(100)", "about": "Part of a network of reactions for the thermal atomic layer deposition of RuAl on itself. The slab was cut from the crystal at rev-vdW-DF2's lattice (a = 2.993 Å), and is 8.8 Å thick, with its lowest 57% of atoms held and Al outermost. In rev-vdW-DF2 it had the lowest surface energy of 8 endings of 5 low-index faces that aren't polar, each in its smallest cell, at chemical potentials midway between those of the film's equilibria with its two neighbouring solids. In rev-vdW-DF2's tests of this slab with Cl, CO and an adatom, a finer k-mesh than the energies' moved an energy of adsorption by up to 0.02 eV (0.9%), a wider cell (where the site was the same) by 0.02 eV (0.9%), and more held layers by 0.02 eV (1.2%), where the percentages are of those energies' mean size.", "method": "Plane-wave PAW DFT in our DFT code. rev-vdW-DF2 made the structures and vibrations, from starts that learned potentials proposed, and r²SCAN+rVV10, optB88-vdW and RPBE are single points on those structures. optB88-vdW is close kin to rev-vdW-DF2, so their agreement shows little. RPBE has no dispersion, so it binds large fragments too weakly, to the slab and to each other. A star marks what is adsorbed. Energies are electronic, with no zero-point energy unless they say so. PET-MAD ran with D3 dispersion. The slab is Al72Ru54, with its lowest 72 atoms held, in a cell of 1.61 nm² by 30 Å, with a dipole correction. Its k-mesh is 2×2 shifted for structures and 3×3 for energies, which are extrapolated from a Gaussian smearing of 0.2 eV. Each energy had a search for lower electronic states. rev-vdW-DF2's also tested for a magnet, and the other methods have spin only where it found one. In a bond or a structure the slab's atoms are marked (s) and the layer's (l), and z is from the slab's highest atom under the layer alone. Atoms count as bonded within 1.22 times the sum of their covalent radii plus 0.1 Å, and hollows of different stacking aren't told apart. Wavenumbers are with the slab held still, so by the reduced mass the stretch of a bond to one of its atoms is too low, by up to about half where that atom is much the lighter. The layer is held still too, so the stretch of a heavy atom's bond to one of its light atoms can be several times too low. The layer's copies are spectators, and whatever the equation names is added to them. Every structure has that same count, which stay whole on the slab but are arranged anew, and its energy is taken against the layer alone, as its own search arranged it, which needn't be the lowest way. What is added can squeeze the spectators into the rest of a small cell, which can cost more than on a wide face at this coverage. Only a metal atom that is added, bare or in a complex, may bond to spectators, and not if one of its ligands is their like. Any other bond to one counts as another species, and so as another step. Whether such a layer would form, or last at a process's temperature, isn't tested here. Each reactant and product is at its lowest found, in a cell of its own with the whole layer. But Al(CH3CH(CH2)CH3)3* was sought by landing the free molecule, so a lower form may lie behind a barrier. A path may pass through such a form, and the values still count from the given one.", "the_layer_alone_in_rev-vdW-DF2": {"copies_by_their_bonds": {"C to 1 Al": 10}}, "search": "The learned potential PET-MAD began 18 scans and 40 guesses with the bonds half made, tried tops in 160 further arrangements of the spectators, and refined the lowest. A further search put DFT's top on the clean face among the spectators. Another search began from a low pose of Al(CH3CH(CH2)CH3)3* that DFT had relaxed, and DFT also tried pulling that apart. DFT tried only the lowest few paths, and a lower one may exist. Moves between sites, of the spectators too, are taken to be faster than the step.", "known_errors": ["Against 15 barriers of small molecules on Ru, Rh, Ir and NiAl, derived from measurements (three are those of functionals that match molecular beams, one of them RPBE), the mean absolute error was 0.41 eV (46% of the mean size) in rev-vdW-DF2, 0.50 (55%) in r²SCAN+rVV10, 0.35 (39%) in optB88-vdW and 0.16 (18%) in RPBE. On average rev-vdW-DF2 put the 7 from the gas 0.56 eV (77%) too low, the 5 splittings on the surface 0.29 eV (31%) too low and the 3 recombinations 0.28 eV (22%) too high. In rev-vdW-DF2, 29 differences between them of over 0.2 eV (0.87 on average) were 58% off, and 86% had the right sign. So rev-vdW-DF2 missed our pass mark (0.2 eV and 25%, with differences under 50% off and 85% right in sign). RPBE met it. Trends between faces are barely tested. No measured case had a halogen, a precursor or a large ligand, or was on Mo or a silicide.", "In all 26 whole reactions that were checked against tabulated enthalpies (of metal halides, carbonyls and RuO₄), all four methods put the way from the gaseous precursor to the film too far uphill, by a mean 1.6 to 1.9 eV a molecule (47% to 57% of the mean size). Their spread doesn't show this error, and how it's shared among the steps is unknown.", "That check is of clean faces. Among spectators only two values were checked, water's binding among O on Ru and CO's barrier to burning among O on Rh (with 0.44 of a layer, against the measured 0.5), and the mean absolute error was 0.18 eV (20% of the mean size) in rev-vdW-DF2, 0.33 (37%) in r²SCAN+rVV10, 0.18 (21%) in optB88-vdW and 0.27 (30%) in RPBE. These are too few for a pass.", "A lower arrangement may exist. A fragment that is no step's reactant has seldom had such a start.", "Of 161 random states and tops on covered faces, a search twice as long from another seed found one lower by over 0.1 eV for 29 (18%), by 1.12 eV at most, and only a higher one for 25. It found one for 1 of the 2 that had none.", "In 14 random cases with no spin in the narrower cells, VASP's r²SCAN+rVV10 gave the saddles' heights over their two ends within 0.008 eV of this program's on average (1.0% of their mean size), and 0.04 eV at worst."], "outcome": "On the lowest proposed path DFT found no saddle, and its start relaxed straight to the products. The top is no stationary point: DFT relaxed it with its reacting coordinates held where PET-MAD's path was highest, and with springs on any other bond within the adsorbate that was about to part.", "top_above_the_reactants_eV": {"covered": {"rev-vdW-DF2": -0.09, "r²SCAN+rVV10": 0.0, "optB88-vdW": -0.13, "RPBE": -0.14, "range": "0.14 eV, of values near zero (0.13 eV without RPBE)"}, "clean": {"rev-vdW-DF2": 0.71, "r²SCAN+rVV10": 1.01, "optB88-vdW": 0.62, "RPBE": 0.34}}, "top_above_the_free_molecule_eV": {"covered": {"rev-vdW-DF2": -1.68, "r²SCAN+rVV10": -1.82, "optB88-vdW": -2.02, "RPBE": 1.29, "range": "3.31 eV, 194% of their mean size (0.34 eV without RPBE)", "signs": "differ, but only by RPBE's"}, "clean": {"rev-vdW-DF2": -0.97, "r²SCAN+rVV10": -0.82, "optB88-vdW": -1.16, "RPBE": 0.55}}, "rates": {"about": "By transition-state theory, at kT/h over the highest in free energy of the top and the two sides, with no tunnelling, diffusion or count of equivalent paths. Where two fragments meet, a constant is per site, and is to be multiplied by both coverages. The adsorbate's atoms vibrate harmonically on a rigid slab, with imaginary modes and those under 50 cm⁻¹ raised to that, which understates the entropy of what is loosely bound. They leave out the layer's own vibrations and the entropy of its arrangements. The products apart have no energy here, so no rise to them is counted.", "°C": [200, 300, 400], "forward": {"rev-vdW-DF2_zero_point_change_to_the_top_eV": 0.0, "rev-vdW-DF2_prefactor_over_the_top_at_300_°C_per_s": "9.8e+12", "log10_rate_constant_per_s": {"rev-vdW-DF2": [13.0, 13.1, 13.1], "r²SCAN+rVV10": [12.9, 13.0, 13.0], "optB88-vdW": [13.0, 13.1, 13.1], "RPBE": [13.0, 13.1, 13.1], "range": [0.1, 0.1, 0.1], "range_without_RPBE": [0.1, 0.1, 0.1]}}, "from_the_gas": {"about": "Of an ideal gas that is trapped at every collision, and then either leaves or takes this step, on 15 sites a nm². It assumes a free way to where the path begins, which may be a ready hole in the layer, so the real chance may be orders of magnitude lower.", "collisions_per_site_and_s_at_10_Pa": [5700.0, 5200.0, 4800.0], "log10_chance_per_collision_if_the_way_in_is_free": {"rev-vdW-DF2": [0.0, 0.0, 0.0], "r²SCAN+rVV10": [0.0, 0.0, 0.0], "optB88-vdW": [0.0, 0.0, 0.0], "RPBE": [-23.0, -20.2, -18.1], "range": [23.0, 20.2, 18.1], "range_without_RPBE": [0.0, 0.0, 0.0]}}}, "in_rev-vdW-DF2": {"apart": {"Al(CH3CH(CH2)CH3)3*": "C to 1 Al; H to 1 Al; Al to a spectator's O"}, "along_the_path": {"top": {"eV_against_the_top_on_the_structures_mesh": 0.0, "parting_Al1–C2_Å": 3.42, "bonded": "C to 1 Al; Al to a spectator's O"}, "after": {"eV_against_the_top_on_the_structures_mesh": -0.08, "parting_Al1–C2_Å": 2.97, "bonded": "C to 1 Al; Al to a spectator's O"}}, "at_the_top": {"bonds_to_the_slab_Å": {"C2–Al(s)": [2.04]}, "own_bonds_Å": {"C2–C5": 1.54, "C5–C7": 1.53, "C5–C11": 1.53, "Al1–C15": 1.98, "C15–C18": 1.54, "C18–C20": 1.53, "C18–C24": 1.53, "Al1–C28": 1.96, "C28–C31": 1.54, "C31–C33": 1.53, "C31–C37": 1.53}, "bader_charge_e": 0.07, "bader_charges_e": {"Al1": 2.27, "C2": -0.61, "C5": 0.08, "C7": 0.01, "C11": 0.02, "C15": -0.69, "C18": 0.1, "C20": 0.01, "C24": 0.02, "C28": -0.69, "C31": 0.09, "C33": 0.02, "C37": 0.02}, "work_function_eV": {"the_layer_alone": 4.44, "with_it": 4.13}, "wavenumbers_cm-1": "28 43 49 51 57 69 73 82 87 103 106 118 121 134 156 172 192 229 232 243 246 258 286 310 334 342 352 365 368 377 400 482 500 534 549 598 638 643 665 796 796 802 874 899 901 930 936 943 945 955 959 970 994 1004 1015 1018 1031 1105 1149 1160 1162 1164 1171 1178 1183 1202 1250 1258 1299 1303 1320 1326 1336 1338 1350 1357 1363 1363 1379 1388 1392 1422 1427 1430 1432 1436 1442 1442 1445 1448 1452 1452 1457 2509 2874 2882 2884 2896 2901 2903 2911 2921 2924 2926 2929 2930 2933 2958 2969 2973 2984 2985 2989 2991 2995 2999 3001 3005 3007 3019", "to_the_nearest_spectators_Å": ["Al1–O(l) 1.79", "H30–O(l) 2.64", "Al1–O(l) 2.65"], "structure_Å": "Al1 0.00 0.00 3.35; C2 1.84 2.65 2.20; H3 0.90 2.55 2.78; H4 2.41 1.71 2.38; C5 2.64 3.84 2.75; H6 3.31 4.23 1.93; C7 1.74 5.01 3.16; H8 2.34 5.90 3.42; H9 1.05 5.28 2.35; H10 1.13 4.74 4.04; C11 3.60 3.45 3.88; H12 4.19 4.32 4.22; H13 4.30 2.67 3.54; H14 3.05 3.05 4.74; C15 -1.50 0.79 4.37; H16 -1.49 0.24 5.33; H17 -2.41 0.44 3.86; C18 -1.67 2.29 4.66; H19 -2.60 2.41 5.25; C20 -1.87 3.09 3.38; H21 -0.99 3.03 2.72; H22 -2.06 4.16 3.59; H23 -2.74 2.70 2.81; C24 -0.53 2.85 5.51; H25 -0.46 2.33 6.48; H26 0.44 2.73 5.01; H27 -0.67 3.92 5.72; C28 1.60 -1.06 3.76; H29 2.44 -0.53 3.26; H30 1.48 -2.00 3.20; C31 1.99 -1.37 5.22; H32 2.93 -1.96 5.20; C33 0.93 -2.23 5.90; H34 0.75 -3.17 5.35; H35 -0.04 -1.70 5.96; H36 1.23 -2.49 6.93; C37 2.26 -0.09 6.01; H38 2.60 -0.32 7.03; H39 3.03 0.52 5.52; H40 1.34 0.52 6.09; Al(s) 1.49 2.64 0.19; O(l) -0.12 0.16 1.58; O(l) 3.20 -4.01 3.09; O(l) -1.84 -1.87 2.97"}}, "notes": ["Al(CH3CH(CH2)CH3)3* is bound differently on the clean face (Al to 4 Al and 1 Ru; C to 1 Al (×2); H to 1 Al), so the two faces' values are of unlike states.", "The two faces' tops are bound in unlike ways, so their difference includes a change of path.", "Where a top lies below the reactants or the products, the barrier is only the rise to the higher of those.", "In RPBE the reactant lies above the free molecule at this structure, so barriers and rates from that state mean little there."], "doubts": ["The barrier to getting through the layer from the gas has no estimate here, and may be what limits this step.", "Some of these results are doubtful; see the notes after them."], "notes_on_the_results": {"doubts": ["In rev-vdW-DF2 1 of 6 starts of Al(CH3CH(CH2)CH3)3* didn't stay as they were. The lowest of those bonded to a spectator, or changed or pushed off one, 1.01 eV above the given state.", "Another path has a saddle in rev-vdW-DF2, at +2.72 eV from this top."]}, "run_times": ["a search for a fragment's layers with the learned potential PET-MAD (178 atoms): 6,354 s on 16 vCPUs (Intel Xeon).", "anneals by molecular dynamics, and relaxations with a learned potential, and not DFT (146 atoms): 112 s on one shared H100.", "relaxations with a learned potential, and not DFT (146 atoms): 2 s on one shared H100.", "rev-vdW-DF2 relaxation of a slab in our DFT code, 5 runs (146 atoms): 396 to 846 s each on 16 vCPUs (AMD EPYC, Intel Xeon).", "rev-vdW-DF2 single point on a slab in our DFT code, with a search for lower electronic states, 4 runs (146 to 186 atoms): 104 to 893 s each on 16 vCPUs (AMD EPYC, Intel Xeon).", "a search for a fragment's poses with the learned potential PET-MAD (166 atoms): 1,411 s on 16 vCPUs (AMD EPYC).", "a search for a step's saddles with the learned potential PET-MAD, 4 runs (166 to 186 atoms): 3,226 to 9,215 s each on 16 vCPUs (AMD EPYC, Intel Xeon).", "a search for a fragment's poses among spectators with the learned potential PET-MAD (186 atoms): 1,416 s on 16 vCPUs (Intel Xeon).", "rev-vdW-DF2 search for a saddle and its ends in our DFT code, with the learned potential PET-MAD choosing the steps, 3 runs (186 atoms): 1,440 to 13,719 s each on 16 vCPUs (AMD EPYC, Intel Xeon).", "r²SCAN+rVV10 single point on a slab in our DFT code, with a search for lower electronic states, 2 runs (146 to 186 atoms): 228 to 325 s each on 16 vCPUs (AMD EPYC).", "optB88-vdW single point on a slab in our DFT code, with a search for lower electronic states, 2 runs (146 to 186 atoms): 95 to 167 s each on 16 vCPUs (AMD EPYC, Intel Xeon).", "RPBE single point on a slab in our DFT code, with a search for lower electronic states, 2 runs (146 to 186 atoms): 83 to 162 s each on 16 vCPUs (AMD EPYC, Intel Xeon).", "rev-vdW-DF2 force constants of an adsorbate by finite differences in our DFT code, 7 runs (186 atoms): 916 to 1,984 s each on 16 vCPUs (AMD EPYC, Intel Xeon)."]}